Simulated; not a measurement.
{"title": "First ligand exchange, on hydroxylated rutile SnO₂(110), with 4.7 terminal OH and 4.7 bridging OH per nm²: MoO₂Cl₂ binds at O–H and loses Cl as HCl", "sort": "first ligand exchange", "process": "Steps of this sort occur in a precursor's half-cycle of atomic layer deposition. These molecules and this surface are one of many combinations that were calculated for comparison, and need not be a working process.", "equation": "O–H* + MoO₂Cl₂ → O–MoO₂Cl* + HCl", "notation": "A star marks what is bound to the surface.", "surface": "hydroxylated rutile SnO₂(110), with 4.7 terminal OH and 4.7 bridging OH per nm²", "molecules": ["MoO₂Cl₂, dichlorodioxomolybdenum", "HCl, hydrogen chloride"], "series": [{"series": "on several surfaces: MoO₂Cl₂ binds at X–H and loses Cl as HCl", "what_changes": "the surface", "here": "hydroxylated rutile SnO₂(110), with 4.7 terminal OH and 4.7 bridging OH per nm²"}], "method": {"slab": "The slab was cut from the bulk crystal, with 4 trilayers, of which the lowest 2 are held. Water was split on it, at places that were sought with the learned potential PET-MAD and ranked in r²SCAN+rVV10. Its back has the same ending, which is held too. The cell has r²SCAN+rVV10's own lattice constants. Binding on this face changes with the number of layers. On the bare slab, split water is bound about 0.1 eV (6%) more weakly than with five or six. For this record DFT relaxed all but the 90 held atoms of the slab's 180 (Sn₄₈H₂₄O₁₀₈), in a periodic cell of 11.71 by 11.71 Å at 70° (1.29 nm²) that is 32.5 Å high.", "dft": "Plane-wave PAW DFT in our DFT code, with a cutoff of 540 eV (around which the plane waves fade out), the Γ point alone, Gaussian smearing of 0.01 eV and a dipole correction. Each gas is one molecule in a box, at the same cutoff. Structures were converged on r²SCAN+rVV10's own forces, to 0.03 eV/Å unless a doubt says otherwise, by our optimiser, in which a learned potential only chooses the next point. Each energy is then a single point with a search for lower electronic states, magnetic ones included. The values in HSE06-D3(BJ), rev-vdW-DF2, RPBE and ωB97M-V are such single points on r²SCAN+rVV10's structures, and not those methods' own minima or saddles. RPBE has no dispersion term, so can put a state that dispersion binds, as it does a large adsorbed molecule, far too high.", "search": "Paths were searched with the potential PET-MAD (PET-MAD-S 1.6, learned from r²SCAN without spin), with D3(BJ) added. From 28 choices of reacting atoms it relaxed 203 poses with the bonds half made, tried to climb from 32 of them to saddles, and drove the bonds from 20 other starts, and found 22 paths, repeats included. The choices were of these sorts: at an OH bonded to one Sn, with that group's own hydrogen; at an OH bonded to two Sn, with that group's own hydrogen; at an OH bonded to two Sn, with the proton of a neighbour, an OH bonded to one Sn; at an OH bonded to one Sn, with the proton of a neighbour, an OH bonded to one Sn; at an OH bonded to one Sn, with the proton of a neighbour, an OH bonded to two Sn; at an OH bonded to two Sn, with the proton of a neighbour, an OH bonded to two Sn; at an OH bonded to two Sn, with that group's own hydrogen, from a start that also touches an OH bonded to one Sn; at an OH bonded to one Sn, with that group's own hydrogen, from a start that also touches an OH bonded to two Sn; and 3 more. A second learned potential made 184 further searches for saddles and relaxed 200 poses of the adsorbed gas. 10 of the lowest paths were then tried in DFT. The record gives one that runs downhill from the gas if there is one, and otherwise the lowest, preferring those without side reactions. Each saddle has a negative curvature in DFT, and was followed down on both sides. A lower path, or another reaction altogether, may exist. Any barrier between the gas and the path's start wasn't searched for in DFT.", "zero_point_terms": "They are harmonic, from the vibrations of 12 atoms at and around the reacting bonds, with all the others held. Each is for r²SCAN+rVV10's own states, and needn't suit a method whose value is between others.", "warnings": "The optimiser's points go through the program's interface for dynamics, which can warn of a trajectory's energy whenever the search jumps to an unrelated structure. A real change of electronic state at a given structure shows against its single point, and is then listed as a doubt."}, "known_errors": ["This sort of step missed our check against measurements. Against 4 measured apparent activation energies, of silanes with silica's OH and of water with Al–CH₃, with zero-point terms added, r²SCAN+rVV10 was off by 0.27 eV on average (31% of their mean size), and too low in 2. On the same structures the error was 0.26 eV (30%) in HSE06-D3(BJ), 0.28 eV (33%) in rev-vdW-DF2, 0.48 eV (56%) in RPBE. Of 5 differences over 0.3 eV between those cases, r²SCAN+rVV10 had the right sign in 3, and was off by 0.45 eV (55%) on average. One reference was measured in supercritical CO₂, and one is our slope through two measured rates. No barrier of a metal precursor, or on a nitride, was checked. As a rough test of energies, one molecule's ligand exchanges in r²SCAN+rVV10 released this share of a whole cycle's measured heat, which includes the film's condensation: 72% for Al₂O₃.", "In 97 random steps of this kind, searched with one potential, a second search with twice the tries found a path more than 0.1 eV lower, or one with no barrier, in 16, where barriers averaged 0.9 eV. Three slower ones hadn't ended, and neither search can find a mechanism that wasn't among its routes.", "On our structures, mostly of non-metals, VASP's single points repeated 133 of r²SCAN+rVV10's barriers to 0.008 eV on average (1% of their mean size), and 159 reaction energies to 0.012 eV (1%). A finer k-mesh moved such values by under 0.01 eV on average (under 1%), and by 0.17 eV at most.", "Energies are electronic ones, extrapolated to no smearing, with no zero-point, thermal or entropy terms and no spin–orbit coupling. They hold for this slab and coverage, and the slab's size wasn't varied for this case."], "reacting_bonds": {"site_and_mechanism": "at an OH bonded to one Sn, with the proton of a neighbour, an OH bonded to two Sn", "bonds_to_form": ["H167–Cl184", "Mo181–O174"], "bonds_to_break": ["O161–H167"], "pairs_that_the_search_drew_together": ["H175–O161"], "bonds_free_to_break_or_stay": ["Mo181–Cl184", "O174–H175"]}, "outcome": "One saddle was found on the path.", "values": [{"quantity": "barrier", "definition": "The energy of the saddle less that of the adsorbed complex. The path itself starts 0.15 eV above the latter, and no barrier between those two was calculated.", "eV": null}, {"quantity": "saddle's energy from the gas", "definition": "The energy of the saddle less that of the reactants apart. It's negative where the saddle lies below the gas's level.", "eV": null}, {"quantity": "reverse barrier", "definition": "The energy of the saddle less that of the path's end.", "eV": {"r²SCAN+rVV10": 0.14, "HSE06-D3(BJ)": 0.19, "rev-vdW-DF2": 0.1, "RPBE": 0.23, "ωB97M-V": 0.27}, "agreement": "The slab's 4 methods with dispersion span 0.17 eV, or 121% of r²SCAN+rVV10's value.", "zero_point_term_to_add_eV": {"r²SCAN+rVV10": -0.11}}, {"quantity": "largest rise", "definition": "Each method's own largest rise from one state to a later one, between the reactants and the products, among the states that it calculated. In r²SCAN+rVV10 it's from the adsorbed complex to the products apart.", "eV": null}, {"quantity": "adsorption energy", "definition": "The energy of the adsorbed complex less that of the reactants apart. It's negative where the gas binds, before it reacts. Only places near the reacting sites were searched.", "eV": {"r²SCAN+rVV10": -1.04, "HSE06-D3(BJ)": -1.14, "rev-vdW-DF2": -0.68, "RPBE": 0.43, "ωB97M-V": -1.08}, "agreement": "The slab's 4 methods with dispersion agree on the sign, and span 0.46 eV, or 44% of r²SCAN+rVV10's value. RPBE, without dispersion, has the opposite sign to r²SCAN+rVV10.", "zero_point_term_to_add_eV": {"r²SCAN+rVV10": 0.03}}, {"quantity": "reaction energy", "definition": "The energy of the products apart less that of the reactants apart. It's negative where the step releases energy. The surface after was relaxed from this path's end, and may not be in its lowest form.", "eV": {"r²SCAN+rVV10": -0.21, "HSE06-D3(BJ)": -0.39, "rev-vdW-DF2": -0.07, "RPBE": 0.39, "ωB97M-V": -0.32}, "agreement": "The slab's 4 methods with dispersion agree on the sign, and span 0.32 eV, or 152% of r²SCAN+rVV10's value. RPBE, without dispersion, has the opposite sign to r²SCAN+rVV10.", "zero_point_term_to_add_eV": {"r²SCAN+rVV10": -0.12}}, {"quantity": "reaction energy to the lowest product found", "definition": "The same equation's energy, to the lowest product of a separate search over sites and conformers, which a learned potential proposed and DFT relaxed. No path to that product was calculated. This case's series take this value. Its route or site, before it relaxed: at an OH bonded to one Sn, with that group's own hydrogen, from a start that also touches an OH bonded to two Sn. In it O160 is bonded to H168, Sn150 and Sn145; O171 is bonded to Mo181 and Sn140; Mo181 is bonded to O182, O183, O171 and Cl184.", "eV": {"r²SCAN+rVV10": -0.32, "HSE06-D3(BJ)": -0.5, "rev-vdW-DF2": -0.12, "RPBE": 0.38, "ωB97M-V": -0.41}, "agreement": "The slab's 4 methods with dispersion agree on the sign, and span 0.38 eV, or 119% of r²SCAN+rVV10's value. RPBE, without dispersion, has the opposite sign to r²SCAN+rVV10."}, {"quantity": "reaction energy before anything leaves", "definition": "The energy of the path's end less that of the reactants apart.", "eV": {"r²SCAN+rVV10": -0.35, "HSE06-D3(BJ)": -0.49, "rev-vdW-DF2": -0.14, "RPBE": 0.77, "ωB97M-V": -0.44}, "agreement": "The slab's 4 methods with dispersion agree on the sign, and span 0.35 eV, or 100% of r²SCAN+rVV10's value. RPBE, without dispersion, has the opposite sign to r²SCAN+rVV10.", "zero_point_term_to_add_eV": {"r²SCAN+rVV10": -0.07}}, {"quantity": "desorption energy of what leaves", "definition": "The energy of the products apart less that of the path's end. It includes the surface's relaxation afterwards, and no barrier to it was searched for.", "eV": {"r²SCAN+rVV10": 0.14, "HSE06-D3(BJ)": 0.1, "rev-vdW-DF2": 0.07, "RPBE": -0.38, "ωB97M-V": 0.12}, "agreement": "The slab's 4 methods with dispersion agree on the sign, and span 0.07 eV, or 50% of r²SCAN+rVV10's value. RPBE, without dispersion, has the opposite sign to r²SCAN+rVV10.", "zero_point_term_to_add_eV": {"r²SCAN+rVV10": -0.05}}], "notes": ["No rate is given, since the barrier or the vibrations that were calculated don't support one."], "states": {"about": "All of these are r²SCAN+rVV10's, unless a key names another method. An atom's number is its place in the cell, and a bonded neighbour is any atom within about 1.3 times the sum of the covalent radii, which at a saddle can be a mere contact. Energies count from the surface before the step, with any arriving gas far away. An imaginary wavenumber is from DFT's curvature along a direction that the optimiser's model gave, so its size is a lower limit. Stiff vibrations are the harmonic ones above 1300 cm⁻¹, of the atoms around the reacting bonds alone. A slab's gap and edges are those of the whole thin slab at its k-points, surface states and underside included, so they aren't the material's own. Where a molecule has no bound empty level, its LUMO is a state of its box. The dipole is the whole cell's, and is positive where its positive end is on top.", "in_order": [{"state": "the surface before the step", "is": "a minimum", "lengths_Å": {"O161–H167": 1.0, "H175–O161": 3.18, "O174–H175": 0.97}, "stiff_vibrations_per_cm": [3002, 3735], "bonded_neighbours_Å": {"O161": "H167 1.00, Sn150 2.10, Sn147 2.11", "H167": "O161 1.00", "O174": "H175 0.97, Sn144 2.02", "H175": "O174 0.97"}, "bader_charges_e": {"O161": -1.27, "H167": 0.64, "O174": -1.24, "H175": 0.59}, "gap_eV": {"r²SCAN+rVV10": 2.29, "HSE06-D3(BJ)": 3.39}, "band_edges_from_the_vacuum_eV": {"r²SCAN+rVV10": {"highest_filled": -7.49, "lowest_empty": -5.2}, "HSE06-D3(BJ)": {"highest_filled": -8.39, "lowest_empty": -5.0}}, "dipole_e_Å": -0.01}, {"state": "the arriving gas", "is": "a molecule of MoO₂Cl₂", "lengths_Å": {"Mo181–Cl184": 2.25}, "bonded_neighbours_Å": {"Mo181": "O182 1.68, O183 1.68, Cl185 2.25, Cl184 2.25", "Cl184": "Mo181 2.25"}, "bader_charges_e": {"Mo181": 2.46, "Cl184": -0.48}, "homo_lumo_gap_eV": {"r²SCAN+rVV10": 4.18, "HSE06-D3(BJ)": 5.28}}, {"state": "the adsorbed complex", "is": "a minimum off the path, the lowest that was found with the gas whole, which may lie at another site", "energy_eV": -1.04, "lengths_Å": {"Mo181–Cl184": 2.29, "Mo181–O169": 2.19, "Mo181–O171": 2.49}, "stiff_vibrations_per_cm": [2983, 3737], "bonded_neighbours_Å": {"O169": "H176 0.97, Sn139 2.09, Mo181 2.19", "O171": "H180 0.97, Sn140 2.03, Mo181 2.49", "Mo181": "O182 1.67, O183 1.73, O169 2.19, O171 2.49, Cl184 2.29, Cl185 2.39", "Cl184": "Mo181 2.29"}, "bader_charges_e": {"O169": -1.23, "O171": -1.26, "Mo181": 2.6, "Cl184": -0.5, "sum over the atoms from the gas": -0.12}, "gap_eV": {"r²SCAN+rVV10": 1.79, "HSE06-D3(BJ)": 2.64}, "dipole_e_Å": -0.65, "other_bonds_since_the_reactants": "O169–Mo181 and O171–Mo181 formed"}, {"state": "the path's start", "is": "a minimum", "energy_eV": -0.88, "lengths_Å": {"H167–Cl184": 1.99, "Mo181–O174": 2.14, "O161–H167": 1.0, "H175–O161": 2.53, "Mo181–Cl184": 2.61, "O174–H175": 0.97}, "other_bonds_since_the_reactants": "O172–Mo181 formed"}, {"state": "the saddle", "is": "a saddle", "energy_eV": -0.22, "lengths_Å": {"H167–Cl184": 1.32, "Mo181–O174": 1.97, "O161–H167": 1.7, "H175–O161": 1.23, "Mo181–Cl184": 3.08, "O174–H175": 1.22}, "angles_deg": {"O161–H167–Cl184": 153, "Mo181–Cl184–H167": 96, "Cl184–Mo181–O174": 77, "H175–O174–Mo181": 125}, "imaginary_wavenumber_per_cm": 799, "stiff_vibrations_per_cm": [1512, 2361], "bonded_neighbours_Å": {"O161": "H175 1.23, Sn150 2.09, Sn147 2.09", "H167": "Cl184 1.32", "O174": "H175 1.22, Mo181 1.97, Sn144 2.08", "H175": "O174 1.22, O161 1.23", "Mo181": "O183 1.68, O182 1.68, O174 1.97, O172 2.43, Cl185 2.32", "Cl184": "H167 1.32"}, "bader_charges_e": {"O161": -1.27, "H167": 0.4, "O174": -1.23, "H175": 0.63, "Mo181": 2.6, "Cl184": -0.4}, "gap_eV": {"r²SCAN+rVV10": 2.18, "HSE06-D3(BJ)": 3.06}, "dipole_e_Å": -0.62, "other_bonds_since_the_reactants": "O172–Mo181 formed"}, {"state": "the path's end", "is": "a minimum", "energy_eV": -0.35, "lengths_Å": {"H167–Cl184": 1.29, "Mo181–O174": 1.91, "O161–H167": 2.13, "H175–O161": 1.0, "Mo181–Cl184": 3.36, "O174–H175": 1.78}, "stiff_vibrations_per_cm": [2860, 3142], "bonded_neighbours_Å": {"O161": "H175 1.00, Sn150 2.11, Sn147 2.12", "H167": "Cl184 1.29", "O174": "Mo181 1.91, Sn144 2.03", "H175": "O161 1.00", "Mo181": "O183 1.68, O182 1.68, O174 1.91, O172 2.47, Cl185 2.34", "Cl184": "H167 1.29"}, "bader_charges_e": {"O161": -1.28, "H167": 0.32, "O174": -1.21, "H175": 0.64, "Mo181": 2.6, "Cl184": -0.31}, "gap_eV": {"r²SCAN+rVV10": 1.87, "HSE06-D3(BJ)": 2.75}, "dipole_e_Å": -0.73, "other_bonds_since_the_reactants": "O172–Mo181 formed"}, {"state": "the surface after the step", "is": "a minimum", "lengths_Å": {"Mo181–O174": 1.86, "H175–O161": 0.98, "O174–H175": 1.93}, "stiff_vibrations_per_cm": [3454], "bonded_neighbours_Å": {"O161": "H175 0.98, Sn150 2.11, Sn147 2.11", "O174": "Mo181 1.86, Sn144 2.04", "H175": "O161 0.98", "Mo181": "O183 1.69, O182 1.69, O174 1.86, Cl185 2.29"}, "bader_charges_e": {"O161": -1.26, "O174": -1.19, "H175": 0.63, "Mo181": 2.59}, "gap_eV": {"r²SCAN+rVV10": 2.06, "HSE06-D3(BJ)": 3.08}, "band_edges_from_the_vacuum_eV": {"r²SCAN+rVV10": {"highest_filled": -8.01, "lowest_empty": -5.95}, "HSE06-D3(BJ)": {"highest_filled": -8.83, "lowest_empty": -5.75}}, "dipole_e_Å": -0.54}, {"state": "the leaving gas", "is": "a molecule of HCl", "lengths_Å": {"H167–Cl184": 1.28}, "stiff_vibrations_per_cm": [2969], "bonded_neighbours_Å": {"H167": "Cl184 1.28", "Cl184": "H167 1.28"}, "bader_charges_e": {"H167": 0.29, "Cl184": -0.29}, "homo_lumo_gap_eV": {"r²SCAN+rVV10": 7.77, "HSE06-D3(BJ)": 8.29}}]}, "structures": {"about": "Positions in Å of the reacting groups and the atoms that hold them, with the vacuum along +z. The slab is periodic in its plane, so two bonded atoms may be printed a cell apart. The minima and saddles are r²SCAN+rVV10's.", "the path's start": "Sn144 5.92 8.26 18.49; Sn147 2.67 10.13 18.42; Sn150 5.30 11.96 18.45; O161 3.98 11.03 19.75; H167 3.96 10.71 20.69; O172 3.13 6.84 20.51; O174 5.74 8.37 20.56; H175 5.47 9.27 20.80; Mo181 4.88 7.21 22.14; O182 5.96 7.72 23.31; O183 5.61 5.84 21.48; Cl184 3.62 9.49 22.23; Cl185 3.21 6.32 23.45", "the saddle": "Sn144 5.89 8.30 18.47; Sn147 2.69 10.13 18.42; Sn150 5.29 11.95 18.47; O161 4.13 10.81 19.78; H167 3.52 10.73 21.36; O172 3.17 6.99 20.49; O174 5.35 8.79 20.41; H175 4.75 9.83 20.16; Mo181 4.98 7.64 21.97; O182 5.94 8.43 23.10; O183 5.84 6.25 21.58; Cl184 3.19 10.09 22.46; Cl185 3.33 6.84 23.40", "the path's end": "Sn144 5.89 8.30 18.51; Sn147 2.67 10.13 18.41; Sn150 5.31 11.96 18.43; O161 4.08 10.91 19.79; H167 3.42 11.10 21.81; O172 3.17 6.95 20.48; O174 5.44 8.62 20.46; H175 4.58 10.15 20.20; Mo181 5.09 7.47 21.94; O182 6.11 8.16 23.09; O183 5.78 5.98 21.58; Cl184 3.27 10.19 22.71; Cl185 3.31 6.93 23.36"}, "run_times": ["search for the step's paths with the learned potential PET-MAD and D3(BJ) (185 atoms): 8,317 s on 16 vCPUs (AMD EPYC).", "first guesses at the step's saddles with the learned potential PET-MAD and D3(BJ) (185 atoms): 828 s on 16 vCPUs (AMD EPYC).", "searches for saddles and their ends with a learned potential, and not DFT, 3 runs (185 atoms): 20 to 399 s each on one shared H100.", "turning groups about their bonds, with no energies: 4 s on 4 vCPUs (AMD EPYC).", "relaxations with a learned potential, and not DFT, 2 runs (183 to 185 atoms): 42 to 60 s each on one shared H100.", "checks of the proposed structures with the learned potential PET-MAD and D3(BJ), 2 runs (185 atoms): 113 to 699 s each on 8 vCPUs (AMD EPYC).", "r²SCAN+rVV10 relaxation in our DFT code, with the learned potential PET-MAD choosing the steps, 10 runs (180 to 185 atoms): 51 to 236 s each on 16 vCPUs (AMD EPYC, Intel Xeon).", "r²SCAN+rVV10 single point in our DFT code, with a search for lower electronic states, 13 runs (180 to 185 atoms): 71 to 404 s each on 16 vCPUs (AMD EPYC, Intel Xeon).", "r²SCAN+rVV10 relaxation of a molecule in our DFT code, with the learned potential PET-MAD choosing the steps, 2 runs (2 to 5 atoms): 17 to 30 s each on 8 vCPUs (AMD EPYC, Intel Xeon).", "r²SCAN+rVV10 single point of a molecule in our DFT code, with a search for lower electronic states, 2 runs (2 to 5 atoms): 25 to 34 s each on 8 vCPUs (AMD EPYC, Intel Xeon).", "r²SCAN+rVV10 search for saddles and their ends in our DFT code, with the learned potential PET-MAD choosing the steps (185 atoms): 3,305 s on 16 vCPUs (AMD EPYC).", "search for the lowest product with the learned potential PET-MAD and D3(BJ) (185 atoms): 790 s on 16 vCPUs (Intel Xeon).", "rev-vdW-DF2 single point in our DFT code, with a search for lower electronic states, 2 runs (180 to 183 atoms): 87 to 105 s each on 16 vCPUs (AMD EPYC).", "RPBE single point in our DFT code, with a search for lower electronic states, 2 runs (180 to 183 atoms): 70 to 76 s each on 16 vCPUs (AMD EPYC).", "HSE06-D3(BJ) single point in our DFT code, with a search for lower electronic states, 2 runs (180 to 183 atoms): 18 to 20 s each on one H200.", "ωB97M-V single point in our DFT code, with a search for lower electronic states (183 atoms): 34 s on one H200.", "rev-vdW-DF2 single point of a molecule in our DFT code, with a search for lower electronic states, 2 runs (2 to 5 atoms): 11 to 18 s each on 8 vCPUs (AMD EPYC).", "RPBE single point of a molecule in our DFT code, with a search for lower electronic states, 2 runs (2 to 5 atoms): 4 to 9 s each on 8 vCPUs (AMD EPYC).", "HSE06-D3(BJ) single point of a molecule in our DFT code, with a search for lower electronic states, 2 runs (2 to 5 atoms): 8 to 19 s each on 8 vCPUs (AMD EPYC).", "ωB97M-V single point of a molecule in our DFT code, with a search for lower electronic states, 2 runs (2 to 5 atoms): 26 to 39 s each on 8 vCPUs (AMD EPYC).", "ωB97M-V single point in our DFT code, with a search for lower electronic states (180 atoms): 34 s on one H100.", "rev-vdW-DF2 single points on 4 structures in our DFT code, with a search for lower electronic states (185 atoms): 570 s on 16 vCPUs (Intel Xeon).", "RPBE single points on 4 structures in our DFT code, with a search for lower electronic states (185 atoms): 286 s on 16 vCPUs (AMD EPYC).", "HSE06-D3(BJ) single points on 4 structures in our DFT code, with a search for lower electronic states (185 atoms): 77 s on one H200.", "ωB97M-V single points on 4 structures in our DFT code, with a search for lower electronic states (185 atoms): 164 s on one H200.", "r²SCAN+rVV10 force constants by finite differences in our DFT code, 5 runs (180 to 185 atoms): 633 to 1,319 s each on 16 vCPUs (AMD EPYC).", "r²SCAN+rVV10 force constants by finite differences in our DFT code, 2 runs (2 to 5 atoms): 21 to 70 s each on 8 vCPUs (AMD EPYC)."]}